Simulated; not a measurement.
{"formula": "Sr3CuTa2O9", "space_group": "C2/m", "property": "infrared spectrum", "method": {"name": "r²SCAN, from the harmonic vibrations at Γ and the Born charges, with those charges from Berry phases, and with the electronic permittivity in HSE06", "program": "dft", "known_error": "In our tests of r²SCAN on 200 measured infrared and Raman lines of 41 crystals, half of the frequencies were within 1.6% and nine in ten within 7%, soft ones worst, but no intensity was compared with a measurement; none of those tests was on a magnet."}, "notes": ["In our tests HSE06's electronic permittivity was 5% below the measured one in MnO, and 7 to 25% below PBEsol+U's in four oxides.", "By symmetry, the optical modes are 9Ag + 6Bg, seen in Raman spectra alone; and 11Au + 16Bu, seen in infrared spectra alone.", "Only a few kinds of bond are examined in naming a mode's motion, so it may also stretch others.", "The lines are at their harmonic, transverse frequencies, and a negative one is imaginary. Stability away from Γ wasn't calculated. Intensities are areas, averaged over directions and for a mole of the formula as it's written. A relative one has the largest as 100, and is null where symmetry forbids the line. Brackets give the direction of the field that is absorbed. Only the main shares of the kinetic energy are given.", "The values leave out spin–orbit coupling.", "The remaining notes are on the crystal's structure and ground state.", "r²SCAN can choose the wrong magnetic order, or give one to a crystal that really has none."], "caution": "Some of these results are doubtful; see the notes after them.", "structure": {"cell": {"a": 9.697, "b": 5.719, "c": 6.972, "beta": 92.62}, "sites": [["Sr", "2a", 0, 0, 0], ["Sr", "4i", 0.3361, 0, 0.3383], ["Cu", "2c", 0, 0, 0.5], ["Ta", "4i", 0.3265, 0, 0.8218], ["O", "2b", 0, 0.5, 0], ["O", "4e", 0.25, 0.25, 0], ["O", "4i", 0.1486, 0, 0.6884], ["O", "8j", 0.1014, 0.2592, 0.3343]], "relaxed_in": "r²SCAN", "starting_structure": "a calculated one from the Alexandria database"}, "values": {"infrared_active_lines": 27, "strongest_line_cm-1": null, "as_calculated_for_the_unstable_structure": {"strongest_line_cm-1": 621, "its_intensity_km_per_mol": 2384, "total_intensity_km_per_mol": 16756, "highest_polar_longitudinal_frequency_cm-1": 874, "lines": [{"frequency_cm-1": -63, "symmetry": "Au (∥ b)", "relative_intensity": 0, "raman_active": false, "kinetic_energy": "O 98%"}, {"frequency_cm-1": -29, "symmetry": "Au (∥ b)", "relative_intensity": 0, "raman_active": false, "kinetic_energy": "O 94%"}, {"frequency_cm-1": 38, "symmetry": "Bg", "relative_intensity": null, "raman_active": true, "kinetic_energy": "O 99%"}, {"frequency_cm-1": 43, "symmetry": "Bu (⊥ b)", "relative_intensity": 2, "raman_active": false, "kinetic_energy": "O 65%, Sr 25%"}, {"frequency_cm-1": 85, "symmetry": "Ag", "relative_intensity": null, "raman_active": true, "kinetic_energy": "Sr 71%"}, {"frequency_cm-1": 86, "symmetry": "Bg", "relative_intensity": null, "raman_active": true, "kinetic_energy": "O 68%, Ta 30%"}, {"frequency_cm-1": 89, "symmetry": "Bu (⊥ b)", "relative_intensity": 18, "raman_active": false, "kinetic_energy": "Sr 66%, O 24%"}, {"frequency_cm-1": 91, "symmetry": "Bg", "relative_intensity": null, "raman_active": true, "kinetic_energy": "Sr 91%"}, {"frequency_cm-1": 96, "symmetry": "Au (∥ b)", "relative_intensity": 45, "raman_active": false, "kinetic_energy": "Sr 62%, O 28%"}, {"frequency_cm-1": 99, "symmetry": "Bu (⊥ b)", "relative_intensity": 5, "raman_active": false, "kinetic_energy": "Sr 76%, O 16%"}, {"frequency_cm-1": 101, "symmetry": "Au (∥ b)", "relative_intensity": 0, "raman_active": false, "kinetic_energy": "Sr 95%"}, {"frequency_cm-1": 113, "symmetry": "Ag", "relative_intensity": null, "raman_active": true, "kinetic_energy": "Sr 84%"}, {"frequency_cm-1": 114, "symmetry": "Bu (⊥ b)", "relative_intensity": 26, "raman_active": false, "kinetic_energy": "Sr 73%, O 17%"}, {"frequency_cm-1": 119, "symmetry": "Ag", "relative_intensity": null, "raman_active": true, "kinetic_energy": "O 56%, Sr 27%, Ta 17%"}, {"frequency_cm-1": 130, "symmetry": "Bu (⊥ b)", "relative_intensity": 17, "raman_active": false, "kinetic_energy": "Sr 76%, O 16%"}, {"frequency_cm-1": 172, "symmetry": "Au (∥ b)", "relative_intensity": 24, "raman_active": false, "kinetic_energy": "Cu 53%, O 43%"}, {"frequency_cm-1": 183, "symmetry": "Bu (⊥ b)", "relative_intensity": 22, "raman_active": false, "kinetic_energy": "Cu 63%, O 32%"}, {"frequency_cm-1": 209, "symmetry": "Au (∥ b)", "relative_intensity": 13, "raman_active": false, "kinetic_energy": "O 75%"}, {"frequency_cm-1": 211, "symmetry": "Bu (⊥ b)", "relative_intensity": 87, "raman_active": false, "kinetic_energy": "O 70%, Ta 19%"}, {"frequency_cm-1": 212, "symmetry": "Au (∥ b)", "relative_intensity": 2, "raman_active": false, "kinetic_energy": "O 70%, Cu 21%"}, {"frequency_cm-1": 220, "symmetry": "Ag", "relative_intensity": null, "raman_active": true, "kinetic_energy": "Ta 75%"}, {"frequency_cm-1": 238, "symmetry": "Bu (⊥ b)", "relative_intensity": 21, "raman_active": false, "kinetic_energy": "O 63%, Ta 19%"}, {"frequency_cm-1": 238, "symmetry": "Bg", "relative_intensity": null, "raman_active": true, "kinetic_energy": "Ta 57%, O 39%"}, {"frequency_cm-1": 242, "symmetry": "Au (∥ b)", "relative_intensity": 57, "raman_active": false, "kinetic_energy": "O 76%, Ta 21%"}, {"frequency_cm-1": 243, "symmetry": "Ag", "relative_intensity": null, "raman_active": true, "kinetic_energy": "Ta 64%, O 34%"}, {"frequency_cm-1": 272, "symmetry": "Bu (⊥ b)", "relative_intensity": 36, "raman_active": false, "kinetic_energy": "O 35%, Ta 30%, Cu 27%"}, {"frequency_cm-1": 297, "symmetry": "Bu (⊥ b)", "relative_intensity": 35, "raman_active": false, "kinetic_energy": "Cu 54%, O 38%"}, {"frequency_cm-1": 364, "symmetry": "Ag", "relative_intensity": null, "raman_active": true, "kinetic_energy": "O 95%"}, {"frequency_cm-1": 365, "symmetry": "Bg", "relative_intensity": null, "raman_active": true, "kinetic_energy": "O 94%"}, {"frequency_cm-1": 405, "symmetry": "Bu (⊥ b)", "relative_intensity": 0, "raman_active": false, "kinetic_energy": "O 98%"}, {"frequency_cm-1": 410, "symmetry": "Au (∥ b)", "relative_intensity": 0, "raman_active": false, "kinetic_energy": "O 99%"}, {"frequency_cm-1": 421, "symmetry": "Ag", "relative_intensity": null, "raman_active": true, "kinetic_energy": "O 93%"}, {"frequency_cm-1": 429, "symmetry": "Bu (⊥ b)", "relative_intensity": 2, "raman_active": false, "kinetic_energy": "O 97%"}, {"frequency_cm-1": 528, "symmetry": "Bg", "relative_intensity": null, "raman_active": true, "kinetic_energy": "O 94%", "motion": "stretches Ta–O and Cu–O"}, {"frequency_cm-1": 579, "symmetry": "Au (∥ b)", "relative_intensity": 67, "raman_active": false, "kinetic_energy": "O 99%", "motion": "stretches Ta–O"}, {"frequency_cm-1": 581, "symmetry": "Bu (⊥ b)", "relative_intensity": 52, "raman_active": false, "kinetic_energy": "O 100%", "motion": "stretches Ta–O"}, {"frequency_cm-1": 621, "symmetry": "Bu (⊥ b)", "relative_intensity": 100, "raman_active": false, "kinetic_energy": "O 97%", "motion": "stretches Ta–O"}, {"frequency_cm-1": 657, "symmetry": "Ag", "relative_intensity": null, "raman_active": true, "kinetic_energy": "O 97%", "motion": "stretches Ta–O and Cu–O"}, {"frequency_cm-1": 660, "symmetry": "Au (∥ b)", "relative_intensity": 23, "raman_active": false, "kinetic_energy": "O 97%", "motion": "stretches Ta–O"}, {"frequency_cm-1": 688, "symmetry": "Bu (⊥ b)", "relative_intensity": 47, "raman_active": false, "kinetic_energy": "O 96%", "motion": "stretches Ta–O and Cu–O"}, {"frequency_cm-1": 845, "symmetry": "Ag", "relative_intensity": null, "raman_active": true, "kinetic_energy": "O 98%", "motion": "stretches Ta–O and Cu–O"}, {"frequency_cm-1": 872, "symmetry": "Bu (⊥ b)", "relative_intensity": 0, "raman_active": false, "kinetic_energy": "O 99%", "motion": "stretches Ta–O"}]}}, "ground_state": {"method": "r²SCAN", "program": "dft", "energy_above_hull_meV_per_atom": 17, "magnetic_order": "antiferromagnetic"}, "notes_on_the_results": {"notes": ["The second strongest line, at 211 cm⁻¹, is 87% as strong as the strongest, so a small error could make them change places. No line or strength counts as a value, since the structure is unstable.", "The Born charges, as means over directions and each element's atoms, are 2.56 for Sr, 2.51 for Cu, 6.80 for Ta and −2.64 for O. A line's dipole needn't follow from the mean Born charges, since their principal values run from −5.38 to −1.65 for O.", "An imaginary frequency means that in r²SCAN the crystal would distort along that vibration. Moving the atoms along the vibration at 63i cm⁻¹ would lower the space group to C2.", "The remaining notes are on the crystal's structure and ground state.", "The crystal's relaxation began in space group P-3m1 with 15 atoms in the primitive cell, and didn't keep that symmetry.", "Without a U, the gap in r²SCAN of a compound with moments on an open d shell can be several times too narrow."]}, "run_times": {"this_property": ["r²SCAN finite-difference Γ-point phonons with their ground state (30 atoms, 72 k-points, spin-polarised): 47 min on 16 vCPUs (Intel Xeon).", "r²SCAN single point with Berry-phase polarisation, 28 runs (30 atoms, 7×7×7 k-mesh, spin-polarised): 40 s to 6.9 min each on 16 vCPUs, summing to 1.9 h.", "HSE06 single point (30 atoms, 24 k-points, spin-polarised): 2.9 min on 16 vCPUs (Intel Xeon).", "HSE06 DFPT permittivity and Born charges with their ground state (30 atoms, 24 k-points, further k-points of its own for the field's response, spin-polarised): 28 min on 32 vCPUs (Intel Xeon).", "Together these used 59 vCPU-hours."]}}